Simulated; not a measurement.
{"formula": "ScMn6Ge6", "space_group": "Immm", "property": "magnetic ground state among collinear orders", "method": {"name": "r²SCAN", "program": "dft", "known_error": "On metals of V to Ni other than oxides and halides in our tests, it told rightly whether a magnet has a net moment or is an antiferromagnet in 82 of 96, made strong magnets' net moments 14% too large on average, and gave moments to 13 of 22 that have no magnetic order. Its competing phases and elements may have used any of our builds. Put on one zero, their energies agreed within 0.13 meV per atom in nine of ten, but about one magnetic run in fifty ended in another state."}, "notes": ["The moments are spins alone, and a site's is that within a sphere whose radius is about 0.4 of its atom's shortest bond.", "A label such as Mn1 counts that element's sites, in the structure's order.", "Moments that are too large can reverse the polarisation's sign, as they do in iron.", "In our tests r²SCAN made most magnetic metals' net moments too large, a few by over half. A weak moment can be several times too large, and even a large one may not be real."], "caution": "Some of these results are doubtful; see the notes after them.", "structure": {"cell": {"a": 5.119, "b": 8.103, "c": 8.856}, "sites": [["Sc", "2a", 0, 0, 0], ["Mn", "4h", 0, 0.2455, 0.5], ["Mn", "8k", 0.25, 0.25, 0.25], ["Ge", "4g", 0, 0.3395, 0], ["Ge", "4i", 0, 0, 0.3312], ["Ge", "4j", 0.5, 0, 0.1617]], "relaxed_in": "r²SCAN", "starting_structure": "a calculated one from the Alexandria database"}, "values": {"magnetic_order": "ferromagnetic", "kind_of_order_is_decided_in_this_method": false, "net_moment_μB_per_formula_unit": 12.82, "magnetisation_T": 0.81, "site_moments_μB": {"Sc": -0.32, "Mn1": 2.34, "Mn2": 2.41, "Ge1": -0.14, "Ge2": -0.13, "Ge3": -0.12}, "spin_polarisation_at_fermi_level_percent": -15, "list_of_orders": [{"order": "parallel spins", "energy_meV_per_magnetic_atom": 0}, {"order": "spins opposed in none of the Mn1–Mn2 pairs at 2.56 Å, none of the Mn2–Mn2 pairs at 2.56 Å and half of the Mn1–Mn1 pairs at 3.98 Å", "energy_meV_per_magnetic_atom": 5.6}, {"order": "spins opposed in none of the Mn1–Mn2 pairs at 2.56 Å, none of the Mn2–Mn2 pairs at 2.56 Å and all of the Mn1–Mn1 pairs at 3.98 Å", "energy_meV_per_magnetic_atom": 38}, {"order": "spins opposed in all of the Mn1–Mn2 pairs at 2.56 Å, none of the Mn2–Mn2 pairs at 2.56 Å and all of the Mn1–Mn1 pairs at 3.98 Å", "energy_meV_per_magnetic_atom": 151}]}, "ground_state": {"method": "r²SCAN", "program": "dft", "energy_above_hull_meV_per_atom": 20}, "notes_on_the_results": {"notes": ["By their coarse meshes of k-points, the list's energies can be several meV off.", "The polarisation is averaged over about 0.1 eV, and is negative since it favours the minority spin.", "Another structure of this formula, a measured one (COD 1521310) in space group P6/mmm, lies 18 meV per atom below the crystal.", "The magnetic order is undecided, since the lowest states are too close to rank with confidence. One of them has opposed spins and no net moment, and the values are for another. The opposed moments on Sc are too small to count in the order's name, and over 0.5 μB they would make it ferrimagnetic.", "This is the lowest state found from 19 collinear starts. The list's distances and energies, per Mn, are from rougher runs with fewer k-points, on the structure relaxed from parallel spins. With the two compared states relaxed and with the full k-points, the best other state lies 2.1 meV per Mn higher. The best other state turns over less often than the simplest orders do, as with two layers up and two down, or unevenly, as with one spin in four. Against parallel spins, the lowest of the simplest lies at +27 meV per Mn with the full k-points. The list leaves out further states, from +52 up."]}}